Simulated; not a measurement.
{"formula": "TaFe", "space_group": "R-3m", "property": "magnetic ground state among collinear orders", "method": {"name": "r²SCAN", "program": "dft", "known_error": "On metals of V to Ni other than oxides and halides in our tests, it told rightly whether a magnet has a net moment or is an antiferromagnet in 82 of 96, made strong magnets' net moments 14% too large on average, and gave moments to 13 of 22 that have no magnetic order. Its competing phases and elements may have used any of our builds. Put on one zero, their energies agreed within 0.13 meV per atom in nine of ten, but about one magnetic run in fifty ended in another state."}, "notes": ["The moments are spins alone, and a site's is that within a sphere whose radius is about 0.4 of its atom's shortest bond.", "A label such as Ta3 counts that element's sites, in the structure's order.", "The values with spin–orbit coupling rest on a further run, with no atom moved and the spins started along c. All the others leave it out.", "r²SCAN puts the magnetic metals Cr, Fe and Co too low in energy beside many of their compounds, so one that has been made can seem unstable, most of all where that element is among its competing phases.", "Plain r²SCAN's moments in the antiferromagnetic metals that we tested were about right where the measured ones are large, but 1 to 2 μB too high where those are about 2 μB or less. Plain r²SCAN also gives moments, small or large, to many metals that have no magnetic order."], "caution": "Some of these results are doubtful; see the notes after them.", "structure": {"cell": {"a": 4.911, "c": 54.35}, "sites": [["Ta", "3a", 0, 0, 0], ["Ta", "6c", 0, 0, 0.0849], ["Ta", "6c", 0, 0, 0.174], ["Ta", "6c", 0, 0, 0.2253], ["Ta", "6c", 0, 0, 0.273], ["Ta", "6c", 0, 0, 0.3254], ["Ta", "6c", 0, 0, 0.4176], ["Fe", "3b", 0, 0, 0.5], ["Fe", "18h", 0.1642, 0.8358, 0.6273], ["Fe", "18h", 0.1675, 0.8325, 0.5368]], "relaxed_in": "r²SCAN", "starting_structure": "a calculated one from the Materials Project"}, "values": {"magnetic_order": "antiferromagnetic", "kind_of_order_is_decided_in_this_method": true, "net_moment_μB_per_formula_unit": 0.0, "site_moments_μB": {"Ta3": [0.19, -0.19], "Ta4": [0.12, -0.12], "Ta5": [0.14, -0.14], "Ta6": [0.09, -0.09], "Fe1": [2.61, -2.61], "Fe2": [2.27, -2.27], "Fe3": [2.34, -2.34]}, "with_spin_orbit": {"sizes_of_spin_moments_μB": {"Ta": {"from": 0.0, "to": 0.2}, "Fe": {"from": 2.26, "to": 2.6}}}, "without_it_on_the_same_k_points": {"sizes_of_spin_moments_μB": {"Ta": {"from": 0.0, "to": 0.2}, "Fe": {"from": 2.27, "to": 2.61}}}, "list_of_orders": [{"order": "the ground state's order (spins opposed in none of the Fe1–Fe3 pairs at 2.45 Å, all of the Fe2–Fe2 pairs at 4.49 Å and all of the Fe2–Fe3 pairs at 4.92 Å)", "energy_meV_per_magnetic_atom": -28}, {"order": "spins opposed in none of the Fe1–Fe3 pairs at 2.45 Å, all of the Fe2–Fe2 pairs at 4.49 Å and half of the Fe2–Fe3 pairs at 4.92 Å", "energy_meV_per_magnetic_atom": -22}, {"order": "spins opposed in none of the Fe1–Fe3 pairs at 2.45 Å, all of the Fe2–Fe2 pairs at 4.49 Å and none of the Fe2–Fe3 pairs at 4.92 Å", "energy_meV_per_magnetic_atom": -16.3}, {"order": "parallel spins", "energy_meV_per_magnetic_atom": 0}]}, "ground_state": {"method": "r²SCAN", "program": "dft", "energy_above_hull_meV_per_atom": 1}, "notes_on_the_results": {"notes": ["By their coarse meshes of k-points, the list's energies can be several meV off.", "Spins are parallel out to 4.25 Å, and opposed in all of the Fe2–Fe2 pairs at 4.51 Å and in none of the Fe3–Fe3 pairs at 4.91 Å.", "This is the lowest state found from 76 collinear starts. The list's distances and energies, per Fe, are from rougher runs with fewer k-points, on the structure relaxed from parallel spins. With the two compared states relaxed and with the full k-points, this state lies 29 meV per Fe below parallel spins. The list leaves out further states, from −15.4 up."]}}